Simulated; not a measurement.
{"step": "Hf(NH2)F3* + H* → Hf(NH2)F2* + HF*", "face": "HfN(100)", "about": "Part of a network of reactions for the thermal atomic layer deposition of HfN on itself. The slab was cut from the crystal at rev-vdW-DF2's lattice (a = 4.529 Å), and is 6.9 Å thick, with its lowest 50% of atoms held and Hf and N outermost. In rev-vdW-DF2 it had the lowest surface energy of 6 endings with the film's own formula, of 6 low-index faces that aren't polar, each in its smallest cell. In rev-vdW-DF2's tests of this slab with Cl, CO and an adatom, a finer k-mesh than the energies' moved an energy of adsorption by up to 0.02 eV (1.1%), a wider cell (where the site was the same) by 0.01 eV (0.6%), and more held layers by 0.07 eV (3.0%), where the percentages are of those energies' mean size. Its low work function can bring the program's warning of density in the vacuum, but 7.5 Å more vacuum moved the energies of NH₃, NH₂ and Br by at most 0.001 eV (0.1% of their binding). Vibrations are taken on a rigid slab, so by the reduced mass the stretch of a bond to one of its N, other than H's, can be a quarter or more too low.", "method": "Plane-wave PAW DFT in our DFT code. rev-vdW-DF2 made the structures and vibrations, from starts that learned potentials proposed, and r²SCAN+rVV10, optB88-vdW and RPBE are single points on those structures. optB88-vdW is close kin to rev-vdW-DF2, so their agreement shows little, and RPBE has no dispersion, so it binds large fragments too weakly. A star marks what is adsorbed. Each fragment is alone in its cell on a clean face, where a film that grows is crowded and rough. Energies are electronic, with no zero-point energy unless they say so. The slab is Hf40N40, with its lowest 40 atoms held, in a cell of 1.03 nm² by 25 Å, with a dipole correction. Its k-mesh is 2×2 shifted for structures and 3×3 for energies, which are extrapolated from a Gaussian smearing of 0.2 eV. Each energy had a search for lower electronic states. rev-vdW-DF2's also tested for a magnet, and the other methods have spin only where it found one. Wavenumbers are with the slab held still, so by the reduced mass the stretch of a bond to one of its atoms is too low, by up to about half where that atom is much the lighter. Reactants and products are each at their lowest found, and apart, from runs that aren't among those timed here. Atoms count as bonded within 1.22 times the sum of their covalent radii plus 0.1 Å, and hollows of different stacking aren't told apart.", "search": "The learned potential PET-MAD began 36 scans and 80 guesses with the bonds half made, and refined the lowest, which it also tried at 24 other places. Another learned potential climbed from 32 copies of the lowest tops. DFT tried 3 of the lowest paths, and a lower one may exist. Moves between sites and conformers are taken to be faster than the step. One calculator jumped between all these structures, which is the likely cause of any warning on its trajectory's energy.", "known_errors": ["Against 15 barriers of small molecules on Ru, Rh, Ir and NiAl, derived from measurements (three are those of functionals that match molecular beams, one of them RPBE), the mean absolute error was 0.41 eV (46% of the mean size) in rev-vdW-DF2, 0.50 (55%) in r²SCAN+rVV10, 0.35 (39%) in optB88-vdW and 0.16 (18%) in RPBE. On average rev-vdW-DF2 put the 7 from the gas 0.56 eV (77%) too low, the 5 splittings on the surface 0.29 eV (31%) too low and the 3 recombinations 0.28 eV (22%) too high. In rev-vdW-DF2, 29 differences between them of over 0.2 eV (0.87 on average) were 58% off, and 86% had the right sign. So rev-vdW-DF2 missed our pass mark (0.2 eV and 25%, with differences under 50% off and 85% right in sign). RPBE met it. Trends between faces are barely tested. No measured case had a halogen, a precursor or a large ligand, or was on Mo or a silicide.", "In all 26 whole reactions that were checked against tabulated enthalpies (of metal halides, carbonyls and RuO₄), all four methods put the way from the gaseous precursor to the film too far uphill, by a mean 1.6 to 1.9 eV a molecule (47% to 57% of the mean size). Their spread doesn't show this error, and how it's shared among the steps is unknown.", "A random 162 steps were searched again on PET-MAD alone, about three times as hard and from another seed. In rev-vdW-DF2 its top was over 0.1 eV lower (about 14% of a typical barrier) in 24, and that much higher in 11. Only 10 of the lower ones were converged saddles that lead to the products, and those were at most 0.5 eV lower.", "As a test of the program alone, VASP made r²SCAN+rVV10 single points on the same structures for 1099 steps of smaller fragments without spin. Its barriers differed from our DFT code's by a mean 0.004 eV (0.6% of their mean size), and by at most 0.03."], "outcome": "The top is a saddle that was converged on DFT's forces, with a negative curvature along its mode. DFT relaxations from its two sides gave the structures before and after it. Those could stop at 0.05 eV/Å, so either may be a shelf and no true minimum. The saddle's mode hardly changes the reacting Hf–F or F–H distance, so it's mainly another motion, such as a turn, a slide or an approach to the slab.", "top_above_the_reactants_eV": {"rev-vdW-DF2": 3.08, "r²SCAN+rVV10": 3.41, "optB88-vdW": 3.22, "RPBE": 2.88, "range": "0.53 eV, 17% of their mean size (0.33 eV without RPBE)"}, "rates": {"about": "By transition-state theory, at kT/h over the highest in free energy of the top and the two sides, with no tunnelling, diffusion or count of equivalent paths. Where two fragments meet, a constant is per site, and is to be multiplied by both coverages. The adsorbate's atoms vibrate harmonically on a rigid slab, with imaginary modes and those under 50 cm⁻¹ raised to that, which understates the entropy of what is loosely bound.", "°C": [200, 300, 400], "forward": {"rev-vdW-DF2_zero_point_change_to_the_top_eV": 0.07, "rev-vdW-DF2_prefactor_over_the_top_at_300_°C_per_s": "9.0e+13", "log10_rate_constant_per_s": {"rev-vdW-DF2": [-19.7, -13.7, -9.6], "r²SCAN+rVV10": [-23.2, -16.6, -12.1], "optB88-vdW": [-21.1, -15.0, -10.6], "RPBE": [-17.6, -12.0, -8.1], "range": [5.6, 4.6, 4.0], "range_without_RPBE": [3.5, 2.9, 2.5]}}}, "in_rev-vdW-DF2": {"apart": {"Hf(NH2)F3*": "Hf to 4 Hf and 1 N; F to 1 Hf (×3); N to 1 Hf", "H*": "H to 1 Hf", "Hf(NH2)F2*": "Hf to 4 Hf and 1 N; F to 1 Hf; N to 1 Hf"}, "along_the_path": {"before": {"eV_against_the_top_on_the_structures_mesh": -1.59, "parting_Hf1–F4_Å": 2.19, "forming_F4–H8_Å": 2.35, "bonded": "Hf to 4 Hf and 1 N; F to 1 Hf (×2); N to 1 Hf; H to 1 N"}, "top": {"eV_against_the_top_on_the_structures_mesh": 0.0, "parting_Hf1–F4_Å": 3.06, "forming_F4–H8_Å": 0.96, "bonded": "Hf to 4 Hf and 1 N; F to 1 Hf (×2); N to 1 Hf"}, "after": {"eV_against_the_top_on_the_structures_mesh": -0.03, "parting_Hf1–F4_Å": 3.1, "forming_F4–H8_Å": 0.98, "bonded": "Hf to 4 Hf and 1 N; F to 1 Hf (×2); N to 1 Hf"}}, "at_the_top": {"bonds_to_the_slab_Å": {"Hf1–N(s)": [2.29], "Hf1–Hf(s)": [2.95, 3.31, 3.33, 3.75], "F2–Hf(s)": [2.25], "F4–Hf(s)": [2.47], "N5–Hf(s)": [2.3]}, "own_bonds_Å": {"Hf1–F2": 2.1, "Hf1–F3": 1.92, "Hf1–N5": 2.17, "N5–H6": 1.03, "N5–H7": 1.03, "F4–H8": 0.96}, "bader_charge_e": -0.49, "bader_charges_e": {"Hf1": 1.74, "F2": -0.8, "F3": -0.73, "F4": -0.78, "N5": -1.33, "H6": 0.35, "H7": 0.35, "H8": 0.71}, "work_function_eV": {"clean": 2.87, "with_it": 3.55}, "d_band_centre_of_the_bonded_atoms_when_clean_eV": 1.44, "largest_move_of_a_slab_atom_Å": 0.14, "wavenumbers_cm-1": "212i 55 69 93 96 107 124 136 139 168 251 307 360 406 451 475 590 616 665 682 1481 3324 3372 3404", "structure_Å": "Hf1 0.00 0.00 2.29; F2 -1.52 -1.44 2.15; F3 0.81 -0.54 3.95; F4 -2.94 0.85 2.28; N5 0.44 2.12 2.28; H6 1.32 2.30 2.78; H7 -0.26 2.76 2.68; H8 -2.99 -0.10 2.14; Hf(s) -2.55 1.31 -0.12; Hf(s) -1.49 -1.81 -0.07; Hf(s) 1.64 -0.79 -0.04; Hf(s) 0.57 2.31 -0.01; N(s) -0.49 0.26 0.07"}}, "notes": ["HF* has no energy, as it relaxed to F* + H*."], "doubts": ["Some of these results are doubtful; see the notes after them."], "notes_on_the_results": {"doubts": ["No minimum was found for HF on this face, so the barrier leaves out the products. With HF as a gas they lie 3.37 eV above the reactants in rev-vdW-DF2, and 0.30 eV above this top, so freeing it takes at least that much more."]}, "run_times": ["a search for a fragment's poses with the learned potential PET-MAD (87 atoms): 315 s on 16 vCPUs (Intel Xeon).", "a search for a step's saddles with the learned potential PET-MAD (88 atoms): 5,855 s on 16 vCPUs (Intel Xeon).", "rev-vdW-DF2 search for a saddle and its ends in our DFT code, with the learned potential PET-MAD choosing the steps, 2 runs (88 atoms): 760 to 9,874 s each on 16 vCPUs (Intel Xeon).", "rev-vdW-DF2 relaxation of a slab in our DFT code (80 atoms): 41 s on 16 vCPUs (AMD EPYC).", "rev-vdW-DF2 single point on a slab in our DFT code, with a search for lower electronic states, 3 runs (80 to 88 atoms): 50 to 641 s each on 16 vCPUs (AMD EPYC, Intel Xeon).", "r²SCAN+rVV10 single point on a slab in our DFT code, with a search for lower electronic states, 2 runs (80 to 88 atoms): 185 to 517 s each on 16 vCPUs (AMD EPYC, Intel Xeon).", "optB88-vdW single point on a slab in our DFT code, with a search for lower electronic states, 2 runs (80 to 88 atoms): 68 to 86 s each on 16 vCPUs (AMD EPYC).", "RPBE single point on a slab in our DFT code, with a search for lower electronic states, 2 runs (80 to 88 atoms): 60 to 135 s each on 16 vCPUs (AMD EPYC, Intel Xeon).", "searches for saddles and their ends with a learned potential, and not DFT (88 atoms): 41 s on one shared H100.", "rev-vdW-DF2 force constants of an adsorbate by finite differences in our DFT code, 2 runs (88 atoms): 437 to 1,442 s each on 16 vCPUs (AMD EPYC, Intel Xeon)."]}